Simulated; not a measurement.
{"formula": "Ba6RhCuAu2", "space_group": "R3", "property": "orbital make-up of the electronic states", "method": {"name": "r²SCAN, with Löwdin's projections of the states", "program": "our DFT code", "known_error": "In our tests on 61 crystals, our DFT code and VASP agreed within 0.05 eV on a centre and 1 point on a share nine times in ten, but another choice of orbitals often changes a share by 10 to 60% of itself, and typically moves a centre by 0.1 eV, or by 0.3 for an early metal's d and 0.7 for a metal's p."}, "notes": ["Our DFT code projects the states on free atoms' orbitals, made orthogonal by Löwdin's method, and our own script averages over energy, so counts and shares are approximate.", "A shell's centre is the mean energy of the middle 80% of its filled states, over all its element's atoms, and its marks are the means around their 10% and 90% points. Its count includes its share of the bonds, so a formally empty shell has one too.", "Energies are from the Fermi level, and states are counted down to −12 eV, or −17 for Ba 5p. A shell may have gaps between its marks, so its centre is a mean and needn't be a level. Weight in a distant band can pull a mark far out, and the centre too.", "Densities of states are of both spins, and are converged to about 5%, except beside narrow peaks and in dips. Those at the Fermi level are averaged over about 0.1 eV, so beside a steep edge they take in its tail.", "The rest of the states lies in shells that aren't named, such as most elements' outer s, or in no orbital, as between the atoms. Most metals' empty p shells aren't projected on, so their neighbours' counts and shares take in part of that weight.", "The empty d shell of Ba is projected on for the shares, and not for the counts.", "The d shell of Ba is wide enough to take in part of the neighbours' states, so its weight at the Fermi level can be too high.", "These states are calculated without spin–orbit coupling, which would split Au 5d and Ba 5p."], "values": {"filled_shells": {"Ba 5p": {"electrons_per_atom": 6.0, "centre_eV": -14.2, "lower_mark_eV": -14.4, "upper_mark_eV": -14.0}, "Rh 4d": {"electrons_per_atom": 9.1, "centre_eV": -1.72, "lower_mark_eV": -1.8, "upper_mark_eV": -1.5}, "Cu 3d": {"electrons_per_atom": 9.9, "centre_eV": -2.71, "lower_mark_eV": -2.8, "upper_mark_eV": -2.7}, "Au 5d": {"electrons_per_atom": 9.9, "centre_eV": -4.73, "lower_mark_eV": -4.8, "upper_mark_eV": -4.6}}, "states_at_the_fermi_level_per_eV_per_atom": 0.52, "mean_states_per_eV_per_atom_in_ranges_from_the_fermi_level": {"−1.5 to 0 eV": 0.49, "−0.3 to 0 eV": 0.64, "0 to 0.3 eV": 0.61, "0 to 1.5 eV": 1.15}, "shares_at_the_fermi_level_percent": {"Ba 5d": 63, "Rh 4d": 3, "Au 5d": 1, "the rest": 34}, "states_at_the_fermi_level_per_eV_per_atom_of_its_element": {"Ba 5d": 0.54, "Rh 4d": 0.13, "Cu 3d": 0.022, "Au 5d": 0.016}}, "structure": {"cell": {"a": 8.011, "c": 22.518}, "sites": [["Ba", "9b", 0.009, 0.6954, 0], ["Ba", "9b", 0.0237, 0.3447, 0.5067], ["Rh", "3a", 0, 0, 0.9165], ["Cu", "3a", 0, 0, 0.419], ["Au", "3a", 0, 0, 0.0964], ["Au", "3a", 0, 0, 0.5912]], "relaxed_in": "r²SCAN", "starting_structure": "a calculated one from the Alexandria database"}, "ground_state": {"method": "r²SCAN", "program": "our DFT code", "energy_above_hull_meV_per_atom": 69, "magnetic_order": "none"}, "notes_on_the_results": {"notes": ["Within 1.5 eV of the Fermi level the density of states, per eV and atom and averaged over about 0.1 eV, is highest (1.64) at +1.35 eV. Within 1.5 eV of the Fermi level it is lowest (0.018) at −1.05 eV."]}, "run_times": {"this_property": ["Our DFT code, r²SCAN single point with density of states, 2 runs (10 atoms, 6×6×6 k-mesh, 10×10×10 k-mesh for the density of states): 91 to 94 s each on 16 vCPUs (AMD EPYC).", "Of these, the runs added for the analysis of the shells (methods run: r²SCAN) used 24 vCPU-minutes.", "Of these, the runs added for the analysis of the Fermi level (methods run: r²SCAN) used 25 vCPU-minutes.", "A calculation may also rest on runs that weren't added for it."]}}